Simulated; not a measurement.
{"material": "Fddd TiSi₂(111) on Fm-3m LaTe(100)", "family": "joints between two conductors", "design": {"substrate": "LaTe", "film": "TiSi2", "fit": 1}, "method": "One abrupt interface between two stoichiometric slabs in vacuum, at 0 K, with the film strained to the substrate. Each crystal was relaxed beforehand in r²SCAN+rVV10 in VASP. The learned potential PET-MAD ranked its faces and endings, and with D3 chose the arrangement, and but for a ferromagnet set the film's thinning and inner displacements and each slab's far face, which DFT holds as they are. r²SCAN+rVV10 in our DFT code (PAW, 480 eV, dipole correction) relaxed up to 6 Å on each side of the interface, and the same atoms of each slab alone, for up to three pairs of endings. The values are those of the pair with the highest work of separation less what its two cuts cost in the potential.", "check_against_measurements": {"summary": "The works were compared with published values for 30 pairs. The 6 pairs of solid elements, whose values rest on estimated surface energies, were 0.27 J/m² off (root mean square), but the 24 of a metal on a carbide, nitride or boride, mostly measured as liquid drops and then raised by 28% (the median by which the solid metals' calculated surface energies exceed their liquids' measured surface tensions), were 1.3 J/m² too high on average, and their differences hardly beat predicting none (1.15 against 1.26 J/m²). The work functions of 41 faces, nearly all of elements, were 0.31 eV off, and 0.11 eV too low on average. Works between other compounds, and the distance, are unchecked. About a fifth of the library was added after this comparison: most of its magnets, ordered alloys and semimetals, every crystal of over 24 atoms, and those with Pr, Nd or a noble gas.", "properties": {"work of separation": {"bar": "missed, with an error in a change of 1.18 J/m², against a bar of 0.45 and 1.44 for predicting no change", "least_change_taken_as_resolved": "1.45 J/m²"}, "contact potential": {"bar": "missed, with an error in a change of 0.41 eV, against a bar of 0.30 and 0.82 for predicting no change", "least_change_taken_as_resolved": "0.45 eV"}}}, "warnings": ["Nothing tests whether the two crystals would react, or whether this interface could be grown. Other faces, endings or oxygen contents can give very different values."], "substrate": {"formula": "LaTe", "space_group": "Fm-3m", "lattice_lengths_A": [6.466, 6.466, 6.466], "face": "(100)", "cells_in_the_ending": 1, "outer_planes_before_relaxing": "LaTe, LaTe at 3.2 Å", "bare_work_function_eV": 2.82}, "film": {"formula": "TiSi2", "space_group": "Fddd", "lattice_lengths_A": [4.777, 8.226, 8.508], "face": "(111)", "cells_in_the_ending": 1, "outer_planes_before_relaxing": "Si, Si at 0.9 Å, Ti at 1.3 Å, Ti at 2.2 Å", "bare_work_function_eV": 4.56}, "fit": "4 cells of TiSi₂(111) on 4 of LaTe(100), with [1-10] along [011], in 83.6 Å² and 128 atoms; the film is strained by −3.3% and −3.9% in the plane and +1.7% along its normal", "values": {"work_of_separation_J_per_m2": 1.46, "shortest_distance_across_A": 2.95, "contact_potential_eV": 1.74}, "standard_errors": {}, "definitions": {"work_of_separation_J_per_m2": "The energy to part the interface into two relaxed slabs, with the film still strained.", "shortest_distance_across_A": "The shortest distance between an atom of the substrate and one of the film.", "contact_potential_eV": "The film's work function less the substrate's, on the bare faces that join."}, "search": ["the learned potential PET-MAD, with D3's dispersion, relaxed 32 placings, and has a work of separation of 1.66 J/m² for this one", "LaTe ends, before relaxing and in one cell of its face, in LaTe, LaTe at 3.2 Å", "TiSi₂ ends, before relaxing and in one cell of its face, in Si, Si at 0.9 Å, Ti at 1.3 Å, Ti at 2.2 Å"], "other_endings": [], "bonding": "shortest distance across 2.95 Å (Si–La, the film's atom first); contacts within 1.17 times their covalent radii and 0.7 Å of both atoms' shortest: Si–La 15.5 per nm² at 2.95–3.52 Å, Ti–La 1.2 per nm² at 3.64 Å", "structure": {"cell_A": [[4.572, 0.0, 0.0], [0.0, 18.29, 0.0], [0.0, 0.0, 40.32]], "symbols": "La Te La Te La Te La Te La Te La Te La Te La Te La Te La Te La Te La Te La Te La Te La Te La Te Si Si Ti Ti Si Si Si Si Ti Ti Si Si Si Si Ti Ti Si Si Si Si Ti Ti Si Si Si Si Ti Ti Si Si Si Si Ti Ti Si Si Si Si Ti Ti Si Si Si Si Ti Ti Si Si Si Si Ti Ti Si Si Si Si Ti Ti Si Si Si Si Ti Ti Si Si Si Si Ti Ti Si Si Si Si Ti Ti Si Si Si Si Ti Ti Si Si Si Si Ti Ti Si Si Si Si Ti Ti Si Si", "substrate_atoms": 32, "positions_from_the_learned_potential_A": [[2.3, 2.28, 7.14], [0.02, 18.28, 6.72], [0.01, 18.28, 10.06], [2.29, 2.28, 10.21], [2.29, 2.27, 13.31], [4.57, 18.29, 13.44], [4.24, 18.27, 17.56], [2.26, 2.3, 16.44], [2.3, 6.85, 7.14], [0.02, 4.56, 6.72], [0.01, 4.57, 10.06], [2.29, 6.85, 10.21], [2.29, 6.85, 13.33], [0.02, 4.56, 13.45], [0.14, 4.57, 17.23], [2.53, 6.79, 16.45], [2.3, 11.42, 7.14], [0.02, 9.14, 6.72], [0.01, 9.14, 10.06], [2.29, 11.43, 10.21], [2.29, 11.44, 13.39], [0.02, 9.14, 13.43], [0.32, 8.96, 17.55], [2.27, 11.39, 16.52], [2.3, 16.0, 7.14], [0.02, 13.71, 6.72], [0.01, 13.71, 10.06], [2.29, 16.0, 10.21], [2.29, 16.01, 13.39], [4.57, 13.72, 13.43], [4.39, 13.56, 17.68], [1.98, 16.04, 16.55], [3.01, 12.94, 33.6], [0.81, 10.28, 33.02], [1.92, 8.09, 32.6], [3.03, 10.79, 31.83], [4.25, 8.66, 31.23], [0.75, 11.35, 30.48], [1.91, 9.21, 30.16], [2.97, 11.87, 29.22], [4.21, 9.76, 28.85], [1.86, 7.91, 27.98], [1.93, 10.35, 27.61], [4.16, 8.49, 26.7], [4.17, 10.91, 26.39], [1.83, 9.04, 25.47], [1.89, 11.49, 25.1], [4.11, 9.63, 24.22], [4.22, 12.1, 23.87], [1.83, 10.19, 22.93], [3.0, 8.07, 22.61], [4.04, 10.74, 21.87], [0.71, 8.62, 21.23], [1.82, 11.37, 20.52], [2.9, 9.18, 19.93], [4.16, 11.1, 19.51], [4.15, 8.37, 33.6], [1.95, 5.71, 33.02], [3.07, 3.52, 32.6], [4.17, 6.22, 31.83], [0.82, 4.09, 31.23], [1.89, 6.78, 30.48], [3.05, 4.64, 30.16], [4.11, 7.29, 29.22], [0.78, 5.19, 28.85], [3.01, 3.34, 27.98], [3.07, 5.78, 27.61], [0.73, 3.91, 26.7], [0.74, 6.34, 26.39], [2.97, 4.47, 25.47], [3.03, 6.92, 25.1], [0.69, 5.07, 24.22], [0.77, 7.53, 23.86], [2.99, 5.62, 22.92], [4.14, 3.47, 22.63], [0.64, 6.18, 21.83], [1.87, 4.03, 21.24], [2.92, 6.79, 20.49], [4.1, 4.62, 20.18], [0.68, 6.55, 19.41], [0.72, 3.79, 33.6], [3.09, 1.13, 33.02], [4.21, 17.23, 32.6], [0.74, 1.65, 31.83], [1.97, 17.8, 31.23], [3.03, 2.2, 30.48], [4.2, 0.07, 30.16], [0.68, 2.72, 29.22], [1.92, 0.62, 28.85], [4.15, 17.06, 27.98], [4.21, 1.21, 27.61], [1.87, 17.63, 26.7], [1.88, 1.77, 26.39], [4.11, 18.19, 25.47], [4.18, 2.34, 25.1], [1.86, 0.5, 24.23], [1.92, 2.96, 23.87], [4.19, 1.05, 22.92], [0.72, 17.18, 22.68], [1.87, 1.61, 21.83], [3.06, 17.73, 21.3], [4.18, 2.21, 20.49], [0.77, 0.02, 20.29], [1.96, 1.86, 19.33], [1.87, 17.51, 33.6], [4.24, 14.85, 33.02], [0.78, 12.66, 32.6], [1.88, 15.36, 31.83], [3.11, 13.23, 31.23], [4.18, 15.92, 30.48], [0.77, 13.79, 30.16], [1.83, 16.44, 29.22], [3.06, 14.34, 28.85], [0.72, 12.48, 27.98], [0.78, 14.93, 27.61], [3.02, 13.06, 26.7], [3.02, 15.48, 26.39], [0.68, 13.61, 25.47], [0.75, 16.06, 25.1], [2.99, 14.21, 24.23], [3.07, 16.67, 23.86], [0.72, 14.76, 22.94], [1.87, 12.63, 22.64], [2.94, 15.29, 21.85], [4.2, 13.18, 21.28], [0.71, 15.9, 20.55], [1.91, 13.77, 20.0], [3.05, 15.75, 19.46]], "relaxed_positions_A": [[2.3, 2.28, 7.14], [0.02, 18.28, 6.72], [0.01, 18.28, 10.06], [2.29, 2.28, 10.21], [2.28, 2.26, 13.31], [4.56, 18.28, 13.47], [4.27, 18.26, 17.57], [2.19, 2.24, 16.48], [2.3, 6.85, 7.14], [0.02, 4.56, 6.72], [0.01, 4.57, 10.06], [2.29, 6.85, 10.21], [2.3, 6.84, 13.32], [0.01, 4.55, 13.49], [0.11, 4.64, 17.25], [2.47, 6.84, 16.45], [2.3, 11.42, 7.14], [0.02, 9.14, 6.72], [0.01, 9.14, 10.06], [2.29, 11.43, 10.21], [2.29, 11.43, 13.36], [0.02, 9.13, 13.45], [0.19, 9.01, 17.48], [2.29, 11.36, 16.52], [2.3, 16.0, 7.14], [0.02, 13.71, 6.72], [0.01, 13.71, 10.06], [2.29, 16.0, 10.21], [2.28, 16.0, 13.36], [4.57, 13.71, 13.45], [4.44, 13.54, 17.68], [2.02, 15.99, 16.55], [3.02, 12.95, 33.67], [0.82, 10.29, 33.09], [1.93, 8.1, 32.67], [3.03, 10.81, 31.89], [4.26, 8.67, 31.29], [0.76, 11.36, 30.54], [1.92, 9.23, 30.23], [2.98, 11.88, 29.29], [4.21, 9.78, 28.92], [1.87, 7.93, 28.05], [1.93, 10.37, 27.68], [4.17, 8.5, 26.77], [4.18, 10.93, 26.46], [1.84, 9.06, 25.54], [1.9, 11.5, 25.17], [4.11, 9.64, 24.29], [4.21, 12.11, 23.92], [1.84, 10.19, 22.99], [3.0, 8.06, 22.65], [4.08, 10.75, 21.89], [0.71, 8.63, 21.26], [1.85, 11.36, 20.55], [2.92, 9.17, 20.03], [4.2, 11.09, 19.53], [4.16, 8.38, 33.67], [1.96, 5.72, 33.09], [3.07, 3.53, 32.67], [4.18, 6.23, 31.89], [0.83, 4.1, 31.29], [1.9, 6.79, 30.54], [3.06, 4.65, 30.23], [4.12, 7.31, 29.29], [0.78, 5.21, 28.92], [3.01, 3.35, 28.05], [3.08, 5.8, 27.68], [0.74, 3.93, 26.77], [0.75, 6.35, 26.46], [2.98, 4.48, 25.54], [3.04, 6.93, 25.17], [0.68, 5.08, 24.29], [0.76, 7.53, 23.91], [2.98, 5.62, 22.99], [4.16, 3.49, 22.67], [0.66, 6.18, 21.84], [1.87, 4.04, 21.28], [2.92, 6.77, 20.52], [4.12, 4.62, 20.22], [0.67, 6.59, 19.41], [0.73, 3.81, 33.67], [3.1, 1.15, 33.09], [4.22, 17.25, 32.67], [0.75, 1.66, 31.89], [1.97, 17.82, 31.29], [3.04, 2.22, 30.54], [4.21, 0.08, 30.23], [0.69, 2.74, 29.29], [1.93, 0.63, 28.92], [4.16, 17.07, 28.05], [4.22, 1.22, 27.68], [1.88, 17.64, 26.77], [1.89, 1.78, 26.46], [4.12, 18.2, 25.54], [4.19, 2.36, 25.17], [1.85, 0.51, 24.28], [1.91, 2.97, 23.93], [4.18, 1.05, 23.0], [0.74, 17.2, 22.71], [1.88, 1.62, 21.88], [3.06, 17.75, 21.32], [4.18, 2.2, 20.53], [0.8, 0.03, 20.31], [1.99, 1.91, 19.42], [1.87, 17.53, 33.67], [4.25, 14.87, 33.09], [0.79, 12.68, 32.67], [1.89, 15.38, 31.89], [3.12, 13.25, 31.29], [4.19, 15.93, 30.54], [0.78, 13.8, 30.23], [1.83, 16.45, 29.29], [3.07, 14.35, 28.92], [0.73, 12.5, 28.05], [0.79, 14.94, 27.68], [3.03, 13.07, 26.77], [3.03, 15.5, 26.46], [0.69, 13.63, 25.54], [0.76, 16.08, 25.17], [2.98, 14.22, 24.29], [3.07, 16.67, 23.92], [0.72, 14.76, 23.0], [1.88, 12.63, 22.68], [2.96, 15.31, 21.87], [4.19, 13.19, 21.3], [0.72, 15.91, 20.56], [1.92, 13.77, 20.06], [3.07, 15.75, 19.47]], "largest_force_eV_per_A": 0.032}, "run_times": ["structure search with the learned potential PET-MAD and D3 (128 atoms): 202 s on 16 vCPUs (AMD EPYC).", "r²SCAN+rVV10 relaxation of a slab in our DFT code, 3 runs (32 to 128 atoms): 41 to 610 s each on 16 vCPUs (AMD EPYC, Intel Xeon).", "r²SCAN+rVV10 single point of a slab in our DFT code, 3 runs (32 to 128 atoms): 31 to 313 s each on 16 vCPUs (AMD EPYC, Intel Xeon)."]}